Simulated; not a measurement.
{"film": "amorphous In–Ga–Zn oxide (In:Ga:Zn = 2:1:1)", "defect": "one or two trapped holes", "series": "Trapped holes in amorphous In–Ga–Zn oxide (In:Ga:Zn = 2:1:1), from site to site", "method": "Plane-wave PAW DFT in our DFT code, at the one k-point (¼, ¼, ¼) and at the film's own fixed lattice. r²SCAN found the structures, with the middle of a smooth cutoff at 330 eV in the searches and then at 540 eV. HSE06, DD-PBE0 and HISS are single points at those structures, at 510 eV. DD-PBE0 has 1/ε∞ = 0.267 of exact exchange, by the film's calculated ε∞, and HISS is a double range-separated hybrid. An even number of electrons was relaxed without spin, and then tested for a lower magnetic state in r²SCAN, but not in the hybrids. \"HSE06, relaxed\" is no single point, but has each structure converged again in HSE06. At each charge DFT relaxed starting structures about the site. Where a first round of those gave a form of the wanted sort, with an even number of electrons, a learned potential proposed more. The lowest form of that sort was taken, which needn't be the lowest in the cell. Where hops were searched, it then settled, step by step, into any lower minimum that it reaches with its charge kept, either over less than 0.2 eV or, if that minimum is no hop away, by a way no higher than its lowest hop. The film wasn't annealed about it. No atom comes or goes, and charge 0 is the perfect film. At +2 two O are bonded, as a peroxide. The first starts lay within about 3.5 Å of the chosen O, and were followed wherever they relaxed to. At +1 one hole is trapped, within 4.2 Å of the chosen O, and may lie on other atoms. A single hole counts as trapped if two atoms have at least 0.45 of its spin in r²SCAN, by Hirshfeld's moments. r²SCAN tends to spread a hole, and to distort the film too little about it. It may find none where a hybrid would, and the hybrids' single points may bind one too weakly. That, or a missed form, would make the correlation energy U too low. So a hole was also relaxed in HSE06 directly, with the metals pushed back from one O near the defect, and the spin set there. It began from r²SCAN's lowest minimum, or from the form with no hole, and r²SCAN's starts may include its result. In \"HSE06, relaxed\", levels and comparisons between sites take the lower of the two forms, unless that hole went over 4.2 Å away. Where it's over 0.1 eV the lower, those comparisons leave out the other methods' values that involve this charge, as a film's means always do. They leave out those values in every method where HSE06's hole didn't stay at the defect, and r²SCAN's lies over 0.2 eV above one that spread or went elsewhere. A formation energy has the Fermi level at the same method's conduction edge and has Kumagai and Oba's correction for a charge's images. A level (q/q′) is the Fermi level at which those charges' lowest forms tie. Unless they say otherwise, levels are counted from the same method's conduction edge in the perfect cell, with its atoms at rest, so a positive one is in the band. The valence edge is that cell's highest filled level, and a level under it means that the holes would rather be in the band. Two charges' forms may lie at different places, and what is calculated from both then includes the energy of that move. The edges are from a 2×2×2 mesh through Γ. Electrons that spread over more than a quarter of the atoms are the band's, and give no value. Atoms' charges and spins, lengths and harmonic wavenumbers are r²SCAN's, the last with all but the defect's own atoms held. A free energy adds the ideal gases, those atoms' modes and an O₂'s spin states, less the chosen O's three modes for each O of the film that those atoms include or replace, and no other change in the film's vibrations or edges. To see whether the glass itself had relaxed, each of r²SCAN's forms was undone and relaxed, which can miss a gain. A form one hop away wasn't, and may include one. It's the end of a hop that was recorded, and others may end lower. In, Ga and Zn count as bonded to O, F or N within 2.65, 2.35 and 2.5 Å, and to Cl within 0.35 more. Two anions are bonded within 2.1 Å, or 2.3 with Cl. A metal's count of O leaves out an added O₂. Its bond to O is broken or made if it passes that length by 0.15 Å on both sides. Coordinates are in Å from the middle of the defect's anions, or from the O that has most of a lone hole, as are a form's distances to the chosen site and to other forms. The film's change leaves out any atom that is added or taken out, with its bonds.", "film's_making": "The film is modelled by 8 cubic, periodic and stoichiometric cells of 171 atoms, with no surface and no hydrogen of their own. A learned potential cooled each from a melt, at 10 K/ps from 1,900 to 700 K, at no pressure. r²SCAN relaxed the cells to zero pressure, though a cube keeps a shear stress of about 1 GPa, and aged them: it put a vacancy (neutral, and +2) or a proton at each O, or a hydride beside each metal atom, relaxed, undid that and relaxed again, and kept any form that was over 0.04 eV lower with no O–O or metal–metal bond. A wider search can still find lower ones. A sputtered or ALD film isn't made so, and its structure may differ.", "known_errors": "At 30 sites of ten such defects in three compositions, r²SCAN's search was repeated with up to twice the starts and other random shakes. Of their 55 forms, 51 kept their energy within 0.05 eV. The other four differed by 0.3 to 0.5 eV (20 to 35% of r²SCAN's mean gap), two each way, so a search can miss a lower form. In cells four times as large, relaxed again in r²SCAN at the lower cutoff and with no new search, 55 formation energies moved by 0.13 eV, and 39 levels by 0.12 (root mean squares; both about 9% of that gap). Those of charged added O, of two holes and of two trapped electrons moved by up to 0.5. One lone hole spread further there. At the same structures, 16 r²SCAN levels differed in VASP by 0.04 eV, and 47 formation energies by 0.08 (root mean squares; 3 and 6% of that gap). From each method's conduction edge, 27 two-electron levels of added O, and of N, F or Cl in an O's place, lay on average 0.60 eV higher in r²SCAN than in the RPA with G₀W₀'s edge, and 0.42 higher in HSE06 (20 and 14% of G₀W₀'s gap). DD-PBE0's and HISS's differed from the RPA's by 2 and 4% of it (root mean squares).", "lab_check": "No energy or level of this defect in an amorphous film was compared with a measurement, so those and their trends with composition are unchecked. We found no sound measured energy of a peroxide of In, Ga or Zn. In crystals, the enthalpies of making Li₂O₂, SrO₂ and BaO₂ from their metals' oxides and O₂ were compared with measured ones, at 298 K and with r²SCAN's harmonic modes. HSE06's were too high by 0.29 eV for each added O (a root mean square; 49% of their size), which misses our bar of 0.2 eV, DD-PBE0's by 49%, HISS's by 41% and r²SCAN's by 27%. HSE06's changes between metals were off by 17% of the measured changes, within our bar of 50%. In crystalline β-Ga₂O₃ a spin resonance is put down to a hole that traps itself on one O, though that is disputed. r²SCAN's search found none there, which is a miss. HSE06's direct relaxation was added after that, and so doesn't count, but traps one, with its level 0.14 eV (3% of the gap) over the valence edge. HSE06's gap of amorphous InGaZnO₄ is 21% under measured ones, and DD-PBE0's and HISS's are 8 to 9% over.", "cell": {"atoms": "In36 Ga18 Zn18 O99", "side_Å": 13.0, "film's_density_g/cm³": 6.1}, "site": "cell 6, site 127, an O that was chosen for having the largest share of its cell's highest filled level in r²SCAN", "that_O_in_the_perfect_film": {"its_metals_(and_how_many_O_each_has)": "Ga at 1.84 Å (5 O), Zn at 1.87 Å (4 O), Zn at 1.89 Å (4 O)", "Bader_charge_e": -1.29, "electron's_potential_energy_over_the_mean_at_O_eV": 0.83, "atoms_within_3.5_Å_of_it_xyz": "O 0.00 0.00 0.00; Ga -0.82 -1.39 0.88; Zn -0.82 0.32 -1.65; Zn 1.81 0.56 0.13; O -2.02 0.30 1.63; O 0.17 -2.79 0.09; O 0.02 -1.12 -2.73; O 2.23 0.92 -1.78; O 2.62 -0.62 1.43; O 0.31 2.25 2.13; O -2.57 -1.82 0.25; O -0.26 -1.52 2.76; O -0.82 2.16 -2.29; O -2.86 0.25 -1.78; In -1.79 2.42 1.67; In 0.93 -2.82 -1.85"}, "cell's_gap_eV": {"r²SCAN": 1.04, "HSE06": 2.12, "DD-PBE0": 2.97, "HISS": 3.05, "HSE06, relaxed": 2.19}, "calculated_static_permittivity_in_the_correction": 13.8, "charges": [{"charge": "+2", "starting_structures": "49", "it_is": "a peroxide ion", "bonds": ["O–O at 1.496 Å"], "its_anions": [{"atom": "O", "its_metals_(and_how_many_O_each_has)": "In at 2.21 Å (6 O), In at 2.24 Å (5 O), In at 2.46 Å (6 O)", "Bader_charge_e": -0.72}, {"atom": "O", "its_metals_(and_how_many_O_each_has)": "Ga at 2.02 Å (5 O), Zn at 2.04 Å (4 O), Zn at 2.48 Å (4 O)", "Bader_charge_e": -0.7}], "from_the_chosen_site_Å": 1.41, "film's_change": {"furthest_move": "O by 0.70 Å", "move_over_0.5_Å": "2 O and 1 Ga", "bonds_made": "1 Ga–O"}, "atoms_within_3.5_Å_xyz": "O -0.54 0.27 0.45; O 0.54 -0.27 -0.45; Ga 0.10 -2.14 0.19; Zn 0.21 0.09 -2.43; In -2.48 -0.04 -0.62; O -1.65 -1.99 -0.47; In -0.66 2.43 0.87; O 0.81 -1.75 1.98; O 1.49 2.03 1.19; In -0.76 -0.48 2.78; Zn 2.90 0.48 -0.60; O -1.80 0.06 -2.62; O -2.27 2.15 -0.73; O -1.70 1.42 2.50; O 1.33 -2.98 -0.86", "its_own_atoms'_wavenumbers_cm⁻¹": [823, 470, 440, 376, 325, 240], "formation_energy_eV": {"r²SCAN": 2.24, "HSE06": 2.55, "DD-PBE0": 3.3, "HISS": 3.5, "HSE06, relaxed": 2.62}, "of_which_the_images'_correction_in_r²SCAN_eV": 0.45}, {"charge": "+1", "starting_structures": "11", "atoms_with_at_least_0.1_of_the_hole's_spin": [{"atom": "O", "its_metals_(and_how_many_O_each_has)": "Zn at 1.93 Å (4 O), Ga at 1.98 Å (5 O), Zn at 1.99 Å (4 O)", "Bader_charge_e": -0.96, "spin": 0.53}, {"atom": "O", "its_metals_(and_how_many_O_each_has)": "In at 2.11 Å (5 O), In at 2.15 Å (6 O), In at 2.17 Å (6 O)", "Bader_charge_e": -1.11, "spin": 0.29, "from_the_first_Å": 2.28}], "from_the_chosen_site_Å": 0.26, "film's_change": {"furthest_move": "O by 0.40 Å", "bonds_made": "1 Ga–O"}, "atoms_within_3.5_Å_xyz": "O 0.00 0.00 0.00; Zn -0.69 0.38 -1.76; Ga -0.75 -1.63 0.84; Zn 1.87 0.70 0.05; O -1.73 0.47 1.40; O 0.44 -2.70 -0.11; O -2.46 -1.69 0.03; O 0.18 -1.02 -2.83; O -0.05 -1.40 2.67; O 2.71 -0.53 1.24; O 0.50 2.36 1.95; O 2.30 1.00 -1.85; O -0.64 2.24 -2.39; O -2.70 0.37 -1.94; In -3.37 0.23 0.08; In -1.62 2.61 1.54", "formation_energy_eV": {"r²SCAN": 1.07, "HSE06": 1.45, "DD-PBE0": 1.84, "HISS": 1.99, "HSE06, relaxed": 1.49}, "of_which_the_images'_correction_in_r²SCAN_eV": 0.12, "the_hole_as_it_relaxed_in_HSE06_directly,_with_that_method's_lengths_and_spins": {"atoms_with_at_least_0.1_of_the_hole's_spin": [{"atom": "O", "its_metals_(and_how_many_O_each_has)": "Zn at 1.95 Å (4 O), Ga at 1.99 Å (5 O), Zn at 2.04 Å (4 O)", "spin": 0.63}, {"atom": "O", "its_metals_(and_how_many_O_each_has)": "In at 2.11 Å (5 O), In at 2.14 Å (6 O), In at 2.17 Å (6 O)", "spin": 0.27, "from_the_first_Å": 2.23}], "from_the_chosen_site_Å": 0.29, "from_the_other_charges'_forms_Å": {"+2": 1.2}, "film's_change": {"furthest_move": "O by 0.43 Å", "bonds_made": "1 Ga–O"}, "formation_energy_eV": {"HSE06, relaxed": 1.48}}}], "between_the_charges'_forms_in_r²SCAN_Å": {"+2 and +1": 1.2}, "levels_from_the_conduction_edge_eV": {"(+2/0)": {"r²SCAN": -1.12, "HSE06": -1.28, "DD-PBE0": -1.65, "HISS": -1.75, "HSE06, relaxed": -1.31}, "(+2/+1)": {"r²SCAN": -1.16, "HSE06": -1.1, "DD-PBE0": -1.47, "HISS": -1.51, "HSE06, relaxed": -1.13}, "(+1/0)": {"r²SCAN": -1.07, "HSE06": -1.45, "DD-PBE0": -1.84, "HISS": -1.99, "HSE06, relaxed": -1.48}}, "those_levels_over_the_valence_edge_eV": {"(+2/0)": {"r²SCAN": -0.08, "HSE06": 0.84, "DD-PBE0": 1.32, "HISS": 1.3, "HSE06, relaxed": 0.88}, "(+2/+1)": {"r²SCAN": -0.12, "HSE06": 1.02, "DD-PBE0": 1.51, "HISS": 1.54, "HSE06, relaxed": 1.06}, "(+1/0)": {"r²SCAN": -0.03, "HSE06": 0.66, "DD-PBE0": 1.13, "HISS": 1.05, "HSE06, relaxed": 0.71}}, "correlation_energy_U,_the_second_electron's_level_less_the_first's_eV": {"r²SCAN": 0.09, "HSE06": -0.35, "DD-PBE0": -0.37, "HISS": -0.49, "HSE06, relaxed": -0.35}, "notes": ["In r²SCAN the level (+2/0) is under the valence edge, so that charge's holes would rather be in the band.", "In r²SCAN the level (+2/+1) is under the valence edge, so that charge's holes would rather be in the band.", "In r²SCAN the level (+1/0) is under the valence edge, so that charge's holes would rather be in the band."], "note_on_the_runs": "A run of rough relaxations has up to four, with the time of all and the steps of the longest.", "run_times": ["rough r²SCAN relaxations of a search, in our DFT code, 26 runs (171 atoms): 243 to 2,913 s each on 4 vCPUs (AMD EPYC, Intel Xeon).", "relaxations with a learned potential, and not DFT (171 atoms): 6 s on one shared H100.", "r²SCAN relaxation and single point, in our DFT code, 3 runs (171 atoms): 341 to 611 s each on 8 vCPUs (AMD EPYC, Intel Xeon).", "single points in HSE06, DD-PBE0, HISS, with the search for lower states, in our DFT code, 2 runs (171 atoms): 47 to 131 s each on one H100.", "HSE06 relaxation and single point, in our DFT code, 3 runs (171 atoms): 27 to 51 s each on one H100.", "r²SCAN force constants by finite differences, in our DFT code, 2 runs (171 atoms): 184 to 477 s each on 8 vCPUs (AMD EPYC, Intel Xeon).", "rough r²SCAN relaxations of a search, in our DFT code (171 atoms): 40 s on 8 vCPUs (AMD EPYC).", "single points in HSE06, DD-PBE0, HISS, with the search for lower states, in our DFT code (171 atoms): 41 s on one H200.", "HSE06 relaxation and single point, in our DFT code (171 atoms): 22 s on one H200.", "single points in r²SCAN, HSE06, DD-PBE0, HISS, with the search for lower states, in our DFT code (171 atoms): 135 s on one H200.", "single points in HSE06, with the search for lower states, in our DFT code (171 atoms): 36 s on one H200."]}